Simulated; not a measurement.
{"formula": "SrCaZn", "space_group": "P4/mmm", "property": "electric field gradients and quadrupole couplings", "method": {"name": "r²SCAN", "program": "dft", "known_error": "In our tests on 74 crystals, 83 quadrupole couplings of various elements lay typically 10% from the measured ones, and within 25% four times in five, though small ones can be far off."}, "caution": "Some of these results are doubtful; see the notes after them.", "structure": {"cell": {"a": 3.835, "c": 13.748}, "sites": [["Sr", "2g", 0, 0, 0.3617], ["Ca", "2h", 0.5, 0.5, 0.1262], ["Zn", "1a", 0, 0, 0], ["Zn", "1d", 0.5, 0.5, 0.5]], "relaxed_in": "r²SCAN", "starting_structure": "a calculated one from the Open Quantum Materials Database"}, "values": {"sites": null}, "ground_state": {"method": "r²SCAN", "program": "dft", "energy_above_hull_meV_per_atom": 31, "magnetic_order": "none"}, "notes_on_the_results": {"notes": ["The gradients are for atoms at rest. Vzz is the tensor's principal value of largest size, in 10²¹ V/m², and η its asymmetry. C_Q is the size of eQVzz/h, for ⁶⁷Zn, which has spin 5/2 and Q = +122 mb (Stone, IAEA, INDC(NDS)-0833, 2021). A site's number counts its element's sites in the structure's order. None is given as a value, since a gradient at Zn didn't settle.", "The gradient at Zn1 didn't settle, since its Vzz of about −0.27 changes by 0.16 on a coarser mesh of k-points.", "At Zn2, Vzz = +0.27 along c and η = 0, so ⁶⁷Zn has C_Q = 0.787 MHz and its highest NQR line at 0.236 MHz. A coarser mesh of k-points changes it by 9%.", "Vzz at other sites: Sr −0.56, Ca +0.62.", "At another element's site that isn't called unsure, a coarser mesh of k-points may change the gradient by up to a quarter, or by 0.04 × 10²¹ V/m² where it is small."]}, "run_times": {"this_property": ["r²SCAN single point with electric field gradients (6 atoms, 1,936 k-points): 9 s on 16 vCPUs (AMD EPYC).", "r²SCAN single point with electric field gradients (6 atoms, 972 k-points): 23 s on 4 vCPUs (AMD EPYC).", "Together these used 3.9 vCPU-minutes."]}}